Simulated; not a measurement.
{"formula": "Fe7InN2", "space_group": "Fm-3m", "property": "relaxed structure and formation energy", "method": {"name": "r²SCAN", "program": "dft", "known_error": "On magnetic metals in our tests, it missed measured formation enthalpies by 0.08 eV per atom and volumes by 2% on average. Its competing phases and elements may have used any of our builds. Put on one zero, their energies agreed within 0.13 meV per atom in nine of ten, but about one magnetic run in fifty ended in another state."}, "notes": ["A learned potential took the relaxation's first steps, and DFT finished it. No distortion of lower symmetry was looked for, except any that an order of spins or orbitals brings, so the crystal may be unstable against one.", "The hull is built from a list of measured and predicted phases of these elements, in the same method. Most of those were relaxed by a learned potential and then loosely by DFT, which in a few left the potential's cell as it was.", "In our tests the cohesive energies of 22 transition metals missed by 0.4 eV per atom on average, and a compound carries its elements' errors in proportion.", "The states at the Fermi level are averaged over about 0.1 eV.", "A label such as Fe1 counts that element's sites, in the structure's order.", "Our list of phases has no other structure of this formula, so none was compared.", "r²SCAN can give a metal moments that are too large, or that the real one lacks, and can choose the wrong order."], "values": {"formation_energy_eV_per_atom": 0.003, "energy_above_hull_meV_per_atom": 80, "cohesive_energy_eV_per_atom": 4.46, "band_gap_eV": 0.0, "states_at_fermi_level_per_eV_per_atom": 0.68, "unenhanced_sommerfeld_coefficient_mJ_per_K2_per_mol_of_atoms": 1.61, "density_g_per_cm3": 7.78, "volume_Å3_per_atom": 11.4, "magnetic_order": "ferromagnetic", "kind_of_order_is_decided_in_this_method": true, "net_moment_μB_per_formula_unit": 17.6, "dimensions_of_bonding": 3, "is_polar": false, "nearest_neighbours_Å": {"Fe–N": 1.92, "Fe–Fe": 2.72, "Fe–In": 2.72}, "neighbours": {"Fe1": "12 Fe at 2.72 Å [cuboctahedron]", "Fe2": "2 N at 1.92 Å (180° apart), 10 Fe at 2.72 Å and 2 In at 2.72 Å", "In": "12 Fe at 2.72 Å [cuboctahedron]", "N": "6 Fe at 1.92 Å [NFe₆ octahedron]"}, "lowest_mixture_of_other_formulas": [{"formula": "Fe8N", "space_group": "I4/mmm", "share_of_atoms": 0.643, "formation_energy_eV_per_atom": -0.06, "structure_is_from": "the Materials Project"}, {"formula": "FeN", "space_group": "F-43m", "share_of_atoms": 0.257, "formation_energy_eV_per_atom": -0.15, "structure_is_from": "the Materials Project"}, {"formula": "In", "share_of_atoms": 0.1}], "energy_above_that_mixture_meV_per_atom": 80}, "structure": {"cell": {"a": 7.696}, "sites": [["Fe", "4a", 0, 0, 0], ["Fe", "24d", 0, 0.25, 0.25], ["In", "4b", 0.5, 0.5, 0.5], ["N", "8c", 0.25, 0.25, 0.25]], "relaxed_in": "r²SCAN", "before_relaxation": {"source": "a calculated one, made by putting other elements into a structure from the Materials Project or the Crystallography Open Database and relaxing it with the learned potential PET-OMat", "space_group": "Fm-3m", "cell": {"a": 7.677}, "sites": [["Fe", "4a", 0, 0, 0], ["Fe", "24d", 0, 0.25, 0.25], ["In", "4b", 0.5, 0.5, 0.5], ["N", "8c", 0.25, 0.25, 0.25]]}}, "notes_on_the_results": {"notes": ["The formation energy is relative to ferromagnetic bcc Fe, tetragonal In and N₂ molecules."]}, "run_times": {"relaxation_and_ground_state": ["r²SCAN single point, 12 runs: from 3 s (10 atoms, 7×7×7 k-mesh, light settings) to 16 s (10 atoms, 9×9×9 k-mesh, spin-polarised) on 4 vCPUs, summing to 1.9 min.", "r²SCAN single point, 5 runs (20 atoms, spin-polarised): from 13 s to 29 s (both of those: 216 k-points, light settings) on 16 vCPUs (AMD EPYC), summing to 1.7 min.", "r²SCAN relaxation, 2 runs (spin-polarised): 18 s (10 atoms, 7×7×7 k-mesh, 6 steps) and 94 s (20 atoms, 196 k-points, 4 steps) on 4 vCPUs.", "r²SCAN relaxation, 3 runs (spin-polarised): from 12 s (10 atoms, 7×7×7 k-mesh, 5 steps) to 53 s (20 atoms, 196 k-points, 6 steps) on 16 vCPUs (AMD EPYC), summing to 1.7 min.", "r²SCAN single point, 4 runs (10 atoms, spin-polarised, light settings): from 10 s to 30 s (both of those: 6×6×6 k-mesh) on 4 vCPUs, summing to 74 s.", "r²SCAN single point with band energies (10 atoms, 9×9×9 k-mesh, bands at 72 k-points, spin-polarised): 11 s on 16 vCPUs (AMD EPYC).", "Together these used 76 vCPU-minutes."]}}